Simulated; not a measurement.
{"formula": "Ti2Cu3", "space_group": "P4/nmm", "property": "optical response and colour of a metal", "method": {"name": "r²SCAN", "program": "dft", "known_error": "In our tests on 21 metals, its reflectance near 633 nm missed the measured one by 4 percentage points in the median, but by 19 to 28 in copper, TiN and AuAl₂, and in an earlier test by 38 in VN."}, "notes": ["The spectrum is that of independent particles, without local fields or spin–orbit coupling. The free electrons' damping isn't calculated, but taken as 0.1 eV. The transitions between bands are smeared by 0.1 eV, and their lifetimes, which would smooth peaks and dips, are left out.", "A reflectance is a flat surface's at normal incidence, and the colour is that of its mirror reflection in daylight. They and ε are means over polarisations. The film is free-standing and has that mean ε, and the sunlight is AM1.5G. The sphere is far smaller than the wavelength, and a value for a range is a mean over photon energy. The dip is the lowest clear local minimum from 390 to 750 nm, and its place is only rough.", "r²SCAN puts the filled d bands of Cu too high, so any transitions from them begin too low, in a true metal by some tenths of an eV. These are the figures of the magnetic order that is given, and can change much with that order. The plasma energy and colour can be far off if the moments are false.", "The lowest plasmon is taken as the first energy at which ε₁ rises through zero with an ε₂ under 2, or under 5 if that zero is sharp. The strongest peak of energy loss can lie far higher. Over 8 eV ε₁ often grazes zero, so the plasmon can be many eV wide, and another zero could have counted. Its energy hasn't been tested against measurement.", "The remaining notes are on the crystal's structure and ground state.", "r²SCAN can give a metal moments that are too large, or that the real one lacks, and can choose the wrong order."], "caution": "The crystal's structure or ground state is in some doubt; see the notes after the results.", "values": {"unscreened_plasma_energy_of_free_electrons_eV": 3.03, "least_unscreened_plasma_energy_over_polarisations_eV": 1.68, "polarisation_of_plasmon_and_onset": "across c", "lowest_plasmon_eV": 14.6, "interband_onset_eV": null, "reflectance_percent": {"450 nm": 47, "550 nm": 55, "633 nm": 54, "650 nm": 54}, "permittivity_at_633_nm": {"ε1": 4.2, "ε2": 24}, "dip_in_reflectance": {"wavelength_nm": 400, "reflectance_percent": 43}, "interband_ε2": {"0.5 eV": 30, "0.75 eV": 25, "1 eV": 31, "1.25 eV": 28, "1.5 eV": 33, "2 eV": 24, "3 eV": 13, "5 eV": 10}, "colour_CIELAB": {"L*": 79, "a*": -2, "b*": 7, "C*": 7}, "sunlight_absorbed_by_an_opaque_piece_percent": 46, "daylight_through_a_10_nm_film_percent": 21, "width_of_hyperbolic_range_eV": 0.0, "absorption_of_a_small_sphere_in_water_um2_per_um3": {"400 to 700 nm": 14, "700 to 1350 nm": 4.1}, "mean_interband_ε2_from_800_to_2500_nm": 28}, "structure": {"origin_choice": 2, "cell": {"a": 3.119, "c": 13.92}, "sites": [["Ti", "2c", 0.25, 0.25, 0.0609], ["Ti", "2c", 0.25, 0.25, 0.6459], ["Cu", "2c", 0.25, 0.25, 0.2549], ["Cu", "2c", 0.25, 0.25, 0.4556], ["Cu", "2c", 0.25, 0.25, 0.8357]], "relaxed_in": "r²SCAN", "starting_structure": "a measured one from the Crystallography Open Database"}, "ground_state": {"method": "r²SCAN", "program": "dft", "energy_above_hull_meV_per_atom": 2, "magnetic_order": "antiferromagnetic"}, "notes_on_the_results": {"notes": ["The free electrons' plasma energy is 3.03 eV (3.5 across c and 1.7 along c). The plasmon is given for light polarised across c, where the crystal conducts best. That polarisation's ε₁ first rises through zero at 0.65 eV, but with an ε₂ of 26 that is too damped to count as a plasmon. The lowest zero that is sharp, or has little loss, is the plasmon at 14.60 eV.", "Up to 8 eV, the mean ε₂ of the transitions between bands has local peaks of 33 at 1.5 eV and 19 at 4.0 eV. For light polarised across c, the ε₂ of the transitions between bands is already over 1 at 0.3 eV, the lowest energy that is looked at, so no onset is given. A clear window, in which it stays under 1 just above the plasmon, is looked for only where the plasmon lies under 5 eV.", "At 633 nm, by axis, ε is 6.6 + 22i across c and −0.72 + 27i along c. Depending on the polarisation, it reflects 52% across c and 59% along c, a contrast of 7 points.", "The absorption of a small sphere of it in water has no strong, clear peak between 0.5 and 5 eV, but rises to 54 μm² per μm³ by 5 eV. The sphere's plasmon needs ε₁ near −3.5 and a small ε₂.", "From 1.68 eV to 3.01 eV, ε₁ is negative for one polarisation and positive for another, and that is the widest of several such stretches. But to count as hyperbolic it has to be larger in size than ε₂ in both, and no such range is 0.05 eV wide. Within that stretch it comes nearest at 2.68 eV, where ε is 1.6 + 15i across c and −1.4 + 13i along c.", "The remaining notes are on the crystal's structure and ground state.", "Learned potentials relaxed some other structures of this formula and put them higher, and DFT didn't calculate them, so one may still be lower."]}, "run_times": {"this_property": ["r²SCAN single point with independent-particle optics (20 atoms, 338 k-points, 125 empty bands, spin-polarised): 4.6 h on 16 vCPUs (AMD EPYC)."]}}